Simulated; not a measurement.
{"formula": "Si3N4", "space_group": "P31c", "property": "point defect", "of": {"defect": "Ba on Si's site", "site": ["Si", "6c", 0.082, 0.5125, 0]}, "method": {"name": "r²SCAN supercell at one k-point, searched from several starting structures in PBEsol, relaxed in VASP, given its energies by single points in our DFT code, corrected for its size, and set against HSE06's band edges, with VASP's changes of energy in a larger supercell of 168 atoms", "program": "VASP 6.6.1 for the supercells' structures, with our DFT code for their energies, our DFT code for the band edges and the permittivity, and pydefect 0.10.1 for the correction", "known_error": "This sort of defect wasn't checked systematically, but donors' levels deeper than 0.1 eV were 0.4 eV from measured ones on average, and anion vacancies' 0.6 eV, and localised holes were up to 0.8 eV too deep; formation energies were 0.5 eV off for Schottky and Frenkel pairs, nearly all in halides, and a like calculation of neutral oxygen vacancies was 0.8 eV off; those tests had no larger supercell. All those tests but the oxygen vacancies' had VASP's energies for the supercells, and not our DFT code's. The cells weren't relaxed again in our DFT code, which would usually change the energies only slightly. A capture's relaxation and emission peak are more sensitive to that."}, "notes": ["The remaining notes are on the crystal's structure and ground state.", "The gap in r²SCAN is typically 20 to 30% too narrow, by our tests."], "caution": "Some of these results are doubtful; see the notes after them.", "values": {"host_band_gap_eV": 6.13, "stable_charges": [0, -1, -2], "further_charges_may_be_stable": true, "transition_levels": [{"charges": "0/-1", "above_valence_band_eV": null, "below_conduction_band_eV": null}, {"charges": "-1/-2", "above_valence_band_eV": 3.16, "below_conduction_band_eV": 2.97, "kind": "hole localised at the defect"}], "formation_energy_with_fermi_level_at_valence_band_top_eV": {"0": 7.06, "-1": 9.36, "-2": 12.52}, "formation_energy_with_fermi_level_in_mid_gap_eV": 6.29, "growth_for_these_energies": {"favours_the_defect": "most", "chemical_potentials_from_elements_at_0_K_eV": {"Ba": -2.59, "Si": -1.61}, "in_equilibrium_with": ["N₂ gas at 1000 K and 1 bar", "solid BaSi₇N₁₀ from the Materials Project"]}, "unpaired_electrons": {"0": 0, "-1": 1, "-2": 0}}, "structure": {"cell": {"a": 7.752, "c": 5.62}, "sites": [["Si", "6c", 0.082, 0.5125, 0], ["Si", "6c", 0.0863, 0.8329, 0.2921], ["N", "2a", 0, 0, 0.2927], ["N", "2b", "1/3", "2/3", 0.9444], ["N", "6c", 0.0034, 0.6852, 0.0386], ["N", "6c", 0.0455, 0.3902, 0.2727]], "relaxed_in": "r²SCAN", "starting_structure": "a calculated one from the Materials Project"}, "ground_state": {"method": "r²SCAN", "program": "our DFT code", "energy_above_hull_meV_per_atom": 0, "magnetic_order": "none"}, "notes_on_the_results": {"notes": ["Charges from +4 to −2 were calculated, in a supercell of 84 atoms whose images lie 9.6 Å apart. There, at one mean-value k-point, away from Γ, VASP relaxed 108 defect structures with PBEsol, and then, with r²SCAN, the best at each charge that the defect held. A relaxation stops, often at its first step in the second functional, once it is predicted to gain under 4 meV more in the first or 8 meV in the second, and that gain is counted. One that runs out of steps may have up to 50 meV left. The size correction (after Kumagai and Oba) uses a static permittivity of 7.6 to 7.8 by axis. Each of two sites of Si had its own search through the charges. The numbers here are for the site Si1, on which the defect costs least in PBEsol at a charge of −2.", "Aligned by the mean electrostatic potential, HSE06's valence-band top lies 0.70 eV below r²SCAN's, and its conduction-band bottom 0.10 eV above r²SCAN's, whose gap is 5.33 eV with the supercell's settings. Unless it is said below, a deep level stays put while those edges move, so its depth changes by that edge's shift.", "The formation energies and levels are from single points in our DFT code with r²SCAN, at the same k-point, on the structures that VASP relaxed: the perfect cell's and the defect's at charges of +4, +3, +2, +1, 0, −1 and −2, and also as the trapped hole distorts it. The elements' energies are our DFT code's too, as the chemical potentials are. The structures, the spins, the orbitals that decide which states count, the changes in the larger supercell and the relaxation that follows a capture are VASP's. So are r²SCAN's own gap and band edges above, and the energy by which the perfect crystal traps a carrier, which therefore compares only roughly with the energies here. Any other structure's energy is VASP's, plus the two codes' difference at the nearest of those charges.", "With r²SCAN, VASP also relaxed the states that are stable or nearly so in a larger supercell, of 168 atoms whose images lie 13.4 Å apart, and corrected them likewise. That changed their energies by +0.30 eV at +4, +0.07 eV at +3, +0.15 eV at +2, −0.05 eV at +1, −0.05 eV at 0, −0.10 eV at −1, −0.09 eV at −1 with the hole trapped and −0.17 eV at −2. The results include those changes, while the structures, the relaxation that follows a capture and any other state's energy are the first cell's. Counting from the valence-band top, the first cell alone gave (+4/+3) at 0.12 eV; (+3/+1) at 0.59 eV; (+1/0) at 0.74 eV; (0/−1) unsettled at 2.33 eV; (−1/−2) at 3.25 eV. Not all of that is settled.", "The level (0/−1) isn't settled, since if the localised hole comes out too deep, it comes out too near the valence band. The crossing (0/−2) doesn't depend on that, and lies 2.73 eV above the valence-band top. At the level (−1/−2) the hole is localised on a single N (one with 2 Si neighbours). Its energy is taken from the orbital that it empties, in the distorted cell with that orbital filled, since r²SCAN would spread it out, and moves with the valence-band top from r²SCAN to HSE06.", "At a charge of −2, it has 7 N at 2.48 to 2.96 Å and 1 Si at 3.01 Å, where Si had 4 N at 1.74 Å and 1 Si at 2.95 Å (of which 1 N is now 4.18 Å away), and lies 2.3 Å off the site. At a charge of 0, it has 8 N at 2.55 to 3.08 Å and 3 Si at 3.03 to 3.08 Å, where Si had 4 N at 1.74 Å and 3 Si at 2.95 to 3.10 Å (of which 1 N is now 4.87 Å away), and lies 2.3 Å off the site, and one N atom has moved 0.9 Å away from the defect's site, and two N have formed a bond of 1.51 Å. At a charge of +1, with one unpaired electron and 63% of the atoms' spin on one N, it has 8 N at 2.54 to 3.03 Å and 2 Si at 3.04 to 3.09 Å, where Si had 4 N at 1.74 Å and 2 Si at 2.95 to 3.02 Å (of which 1 N is now 4.93 Å away), and lies 2.3 Å off the site, and one N atom has moved 0.9 Å away from the defect's site, and two N have formed a bond of 1.51 Å. At a charge of +3, with one unpaired electron and 77% of the atoms' spin on one N, it has 3 N at 2.50 to 2.70 Å and 1 Si at 3.03 Å, where Si had 4 N at 1.74 Å and 1 Si at 2.95 Å (of which 2 N are now 3.28 to 3.33 Å away), and lies 1.5 Å off the site, and one N atom has moved 2.7 Å off its site, and two N have formed a bond of 1.20 Å. At a charge of −1 the defect has the localised hole. 73% of its orbital is on one N, with 9% on another N nearby. The first N's 2 bonds to Si, of 1.62 Å, lengthen by 0.07 Å. Farther out, one N at 2.91 Å moves most, by 0.18 Å.", "No figures are given for its capture of an electron at a charge of −1, since the larger supercell changed the energies of the two charges, but the atoms' relaxation between them was calculated only in the smaller one.", "The levels on the other site are only for information, and are from r²SCAN's energies in the first supercell, counted from HSE06's valence-band top. On Si2 it costs 1.16 eV more in mid-gap, and has (+3/+1) at 0.55 eV; (+1/0) at 0.97 eV; (0/−1) at 1.85 eV; (−1/−2) at 2.53 eV.", "At a charge of +1, but for the move of the valence-band top to HSE06's, holes are bound hardly more deeply than in the perfect crystal, if at all, and may lie on the host. So that charge isn't counted. By this method a hole also traps itself in the perfect crystal, by perhaps 0.29 eV, so no more than the rest of its depth binds it to the defect. Whether a charge more positive than 0 is stable isn't known, since that turns on an energy that this method can't give.", "These numbers aren't settled, and are only for information. With the Fermi level at the valence-band top, the formation energy came out at 5.38 eV at a charge of +4, 5.28 eV at +3, 7.15 eV at +2 and 6.33 eV at +1. Counted from the valence-band top, the runs put the level (+3/+1) at 0.53 eV, the level (+1/0) at 0.73 eV and the level (0/−1) at 2.29 eV.", "N₂ is taken as no richer than at 1000 K and 1 bar, and all else is at 0 K. The supercell's shape and volume were held, and the strain around this Ba reaches its images, so the formation energies may be too high or too low.", "The charge −1 may not be stable, since its hole moves with a band edge that may lie far beyond HSE06's. At a charge of −2, 0 and +1 it has moved so far that it is really an interstitial beside a vacancy. This Ba has no valence electron left to give once the defect's charge is −2, so at 0 the further holes are on the host's atoms. Only the nearest neighbours are listed, so longer bonds may be left out. An element's sites are numbered in the order in which the structure lists them. HSE06 often makes so wide a gap too narrow, by a few tenths of an eV or, in the widest, by over 2 eV, so levels may lie further from one edge or both than is given, and one just inside the true gap may be missed. The edges' error also passes into the formation energies of charged states, and of those with a shallow or localised carrier.", "Another form of this crystal is 3 meV per atom lower, so this one may be unstable to a distortion that this supercell can't hold.", "This defect has no settled list of stable charges in HSE06 or DD-RSH-CAM, so the functionals aren't compared on those, or on whether it has donor or acceptor levels. Of the levels that can be compared, (−1/−2) differs most: r²SCAN, HSE06 and DD-RSH-CAM put it 52%, 46% and 51% of the way up their gaps, and differ by 6% of the gap. Levels that aren't settled in r²SCAN, HSE06 or DD-RSH-CAM are left out of this comparison, and the functionals may differ more on those. These results aren't independent: each hybrid starts from r²SCAN's structures and spins and tries no other charge, and r²SCAN takes HSE06's band edges. The programs differ too, since r²SCAN's energies are our DFT code's and a hybrid's are VASP's, which can account for part of any disagreement. In r²SCAN, the two programs put this defect's levels up to 0.03 eV apart, or 0.6% of the gap."]}, "run_times": {"this_property": ["Our DFT code, r²SCAN single point, 10 runs: from 8 s (28 atoms, 36 k-points) to 30 s (84 atoms, 1 k-point, spin-polarised, charged cell) on 4 vCPUs, summing to 3.1 min.", "Our DFT code, HSE06 single point with band energies (28 atoms, 24 k-points, bands at 1 k-point): 51 s on 16 vCPUs (AMD EPYC).", "Our DFT code, r²SCAN single point with band energies, 2 runs (28 atoms, 80 k-points): 10 s (bands at 4 k-points) and 64 s (bands at 13 k-points) on 4 vCPUs.", "Our DFT code, r²SCAN DFPT Γ-point phonons, permittivity and Born charges with their ground state (28 atoms, 36 k-points, further k-points of its own for the field's response): 52 s on 16 vCPUs (AMD EPYC).", "pydefect, finite-size charge corrections, 112 runs: 1 to 7 s each on 4 vCPUs, summing to 4.6 min.", "Its runs, timed or not, include those on the perfect crystal, and any on an element, but not those behind its hull of competing phases."]}}